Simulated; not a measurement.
{"formula": "Ni4InSb", "space_group": "Cmcm", "property": "plasma frequency and Fermi velocity", "method": {"name": "r²SCAN", "program": "The DFT code and BoltzTraP2 26.3.1", "known_error": "In our tests on 28 metals, its plasma frequencies missed the measured ones by 13% in the median and were mostly too high, most of all in the magnets Fe and FeSn, at 1.7 and 2.6 times the measured."}, "notes": ["BoltzTraP2 interpolated the bands from 558 irreducible k-points. The sums over the Fermi surface are at 300 K, without spin–orbit coupling. The plasma frequency is Drude's, unscreened. All electrons are taken to have one mean free path λ, which isn't calculated. Correlations that make electrons heavier are left out."], "values": {"plasma_frequency_eV": 3.24, "rms_fermi_velocity_1e5_m_per_s": 3.12, "resistivity_times_mean_free_path_1e-16_ohm_m2": 17.0, "lowest_plasma_frequency_eV": 2.65, "highest_plasma_frequency_eV": 3.62, "resistivity_times_mean_free_path_along_best_axis_1e-16_ohm_m2": 14.0, "resistivity_times_mean_free_path_along_worst_axis_1e-16_ohm_m2": 24.1}, "structure": {"cell": {"a": 3.739, "b": 17.557, "c": 5.131}, "sites": [["Ni", "4a", 0, 0, 0], ["Ni", "4c", 0, 0.4298, 0.25], ["Ni", "8f", 0, 0.1418, 0.5144], ["In", "4c", 0, 0.2706, 0.25], ["Sb", "4c", 0, 0.5806, 0.25]], "relaxed_in": "r²SCAN", "starting_structure": "a calculated one from the Alexandria database"}, "ground_state": {"method": "r²SCAN", "program": "dft", "energy_above_hull_meV_per_atom": 27, "magnetic_order": "none"}, "notes_on_the_results": {"notes": ["The plasma frequency is 3.62 eV along b, 3.37 along a and 2.65 along c, with a root mean square of 3.24. On their own k-mesh, these sums have 0.58 states per eV and atom at the Fermi level.", "The resistivity times λ is 14.0 × 10⁻¹⁶ Ω m² along a, 15.7 along b and 24.1 along c, with a harmonic mean of 17.0."]}, "run_times": {"this_property": ["r²SCAN single point with band energies, 5 runs (12 atoms, 288 k-points): from 13 s (bands at 96 k-points) to 26 s (bands at 558 k-points) on 16 vCPUs (AMD EPYC), summing to 97 s.", "BoltzTraP2, band interpolation and Boltzmann transport, 3 runs (12 atoms, 8 bands): from 5 s (96 irreducible k-points) to 6 s (558 irreducible k-points) on 4 vCPUs (AMD EPYC), summing to 16 s.", "Together these used 27 vCPU-minutes."]}}